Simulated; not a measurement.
{"formula": "ScGa2Al", "space_group": "P4/mmm", "property": "relaxed structure and formation energy", "method": {"name": "r²SCAN", "program": "dft", "known_error": "On alloys and other crystals with few anions or none in our tests, it missed measured formation enthalpies by 0.05 eV per atom and volumes by 1.5% on average. Its competing phases and elements may have used any of our builds. Put on one zero, their energies agreed within 0.13 meV per atom in nine of ten, but about one magnetic run in fifty ended in another state."}, "notes": ["A learned potential took the relaxation's first steps, and DFT finished it. No distortion of lower symmetry was looked for, except any that an order of spins or orbitals brings, so the crystal may be unstable against one.", "The hull is built from a list of measured and predicted phases of these elements, in the same method. Most of those were relaxed by a learned potential and then loosely by DFT, which in a few left the potential's cell as it was.", "In our tests the cohesive energies of 22 transition metals missed by 0.4 eV per atom on average, and a compound carries its elements' errors in proportion.", "The states at the Fermi level are averaged over about 0.1 eV.", "The formation energy is relative to hcp Sc (ferromagnetic in r²SCAN, unlike the real metal; the moments lower that metal by about 40 meV per Sc atom), α-Ga and fcc Al.", "Our list of phases has no other structure of this formula, so none was compared."], "structure": {"cell": {"a": 4.085, "c": 4.023}, "sites": [["Sc", "1a", 0, 0, 0], ["Ga", "2e", 0, 0.5, 0.5], ["Al", "1c", 0.5, 0.5, 0]], "relaxed_in": "r²SCAN", "before_relaxation": {"source": "a calculated one from the Alexandria database", "space_group": "P4/mmm", "cell": {"a": 4.143, "c": 4.029}, "sites": [["Sc", "1a", 0, 0, 0], ["Ga", "2e", 0, 0.5, 0.5], ["Al", "1c", 0.5, 0.5, 0]]}}, "values": {"formation_energy_eV_per_atom": -0.504, "energy_above_hull_meV_per_atom": 2, "cohesive_energy_eV_per_atom": 3.83, "band_gap_eV": 0.0, "states_at_fermi_level_per_eV_per_atom": 0.37, "unenhanced_sommerfeld_coefficient_mJ_per_K2_per_mol_of_atoms": 0.87, "density_g_per_cm3": 5.23, "volume_Å3_per_atom": 16.78, "magnetic_order": "none", "dimensions_of_bonding": 3, "is_polar": false, "nearest_neighbours_Å": {"Ga–Al": 2.87, "Sc–Ga": 2.87}, "neighbours": {"Sc": "8 Ga at 2.87 Å and 4 Al at 2.89 Å [cuboctahedron]", "Ga": "4 Sc at 2.87 Å, 4 Al at 2.87 Å and 4 Ga at 2.89 Å [cuboctahedron]", "Al": "8 Ga at 2.87 Å and 4 Sc at 2.89 Å [cuboctahedron]"}, "lowest_mixture_of_other_formulas": [{"formula": "Sc2Ga3Al3", "space_group": "Pmmm", "share_of_atoms": 0.5, "formation_energy_eV_per_atom": -0.502, "structure_is_from": "Alexandria"}, {"formula": "Sc2Ga5Al", "space_group": "Pbam", "share_of_atoms": 0.5, "formation_energy_eV_per_atom": -0.51, "structure_is_from": "Alexandria"}], "energy_above_that_mixture_meV_per_atom": 2}, "notes_on_the_results": {"notes": ["The relaxed crystal is itself among the listed phases, one from Alexandria.", "No lower state came from starting with parallel or opposed spins."]}, "run_times": {"relaxation_and_ground_state": ["The learned potential PET-MAD, first guess at the structure, which DFT may not use (4 atoms): 14 s on 4 vCPUs (Intel Xeon).", "r²SCAN single point, 8 runs: from 5 s (4 atoms, 128 k-points, spin-polarised) to 12 s (8 atoms, 216 k-points, spin-polarised, light settings) on 4 vCPUs, summing to 63 s.", "r²SCAN relaxation (4 atoms, 588 k-points, 5 steps): 7 s on 4 vCPUs (AMD EPYC).", "r²SCAN relaxation (4 atoms, 3,168 k-points, 5 steps): 5 s on 16 vCPUs (AMD EPYC).", "r²SCAN single point with band energies (4 atoms, 640 k-points, bands at 298 k-points): 10 s on 4 vCPUs (AMD EPYC).", "Together these used 7.6 vCPU-minutes."]}}